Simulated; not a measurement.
{"formula": "SrCoSeO6", "space_group": "C2", "property": "Bader charges", "method": {"name": "r²SCAN+U (U = 2.3 eV on Co), with Bader's analysis of the density", "program": "our DFT code", "known_error": "In our tests on over 100 crystals, our DFT code's and VASP's mean charges of an element differed by 0.01 e in the median, and by about 0.3 e at most, in perchlorates, where our DFT code's match a calculation with all the electrons."}, "notes": ["A Bader charge is not an oxidation state: in a salt it's usually smaller, and in an alloy it also counts how the atoms share the space.", "Our own script averages the atoms' charges, and gives any maximum of the density on a bond between two like atoms of a non-metal or metalloid to those atoms.", "The remaining notes are on the crystal's structure and ground state.", "The crystal's structure is within 0.1 Å of space group P312.", "In our tests on oxides, the gap in r²SCAN with a U missed measured ones by 0.5 eV on average, and was about as often too wide as too narrow.", "r²SCAN+U can choose the wrong magnetic order, or give one to a crystal that really has none.", "With a U, an order of the d orbitals can distort a crystal far more than it really does."], "caution": "The crystal's structure or ground state is in some doubt; see the notes after the results.", "structure": {"cell": {"a": 4.886, "b": 8.361, "c": 5.428, "beta": 90.7}, "sites": [["Sr", "2a", 0, 0, 0], ["Co", "2b", 0, 0.3296, 0.5], ["Se", "2b", 0, 0.6683, 0.5], ["O", "4c", 0.1179, 0.5067, 0.689], ["O", "4c", 0.1824, 0.808, 0.6902], ["O", "4c", 0.1986, 0.1918, 0.6909]], "relaxed_in": "r²SCAN+U (U = 2.3 eV on Co)", "starting_structure": "a calculated one from the Alexandria database"}, "values": {"mean_charges_e": {"Sr": 1.72, "Co": 1.69, "Se": 2.91, "O": -1.05}, "mean_basin_volumes_Å3": {"Sr": 17.4, "Co": 6.7, "Se": 6.3, "O": 13.4}}, "ground_state": {"method": "r²SCAN+U", "program": "our DFT code", "energy_above_hull_meV_per_atom": 135, "magnetic_order": "ferromagnetic", "kind_of_order_is_decided_in_this_method": false}, "notes_on_the_results": {"notes": ["The remaining notes are on the crystal's structure and ground state.", "The crystal's relaxation began in space group P312 with 9 atoms in the primitive cell, and didn't keep that symmetry.", "The magnetic order is undecided, since the lowest states are too close to rank with confidence.", "The gap depends on the order: in r²SCAN+U and on the same k-points, another state, with opposed spins and no net moment, has a gap that is 0.10 eV wider."]}, "run_times": {"this_property": ["Our DFT code, r²SCAN+U single point with Bader charges (9 atoms, 384 k-points, spin-polarised): 43 s on 16 vCPUs (AMD EPYC)."]}}